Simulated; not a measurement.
{"formula": "Sc4NiCu3", "space_group": "P4/mmm", "property": "relaxed structure and formation energy", "method": {"name": "r²SCAN", "program": "dft", "known_error": "On alloys and other crystals with few anions or none in our tests, it missed measured formation enthalpies by 0.05 eV per atom and volumes by 1.5% on average. Its competing phases and elements may have used any of our builds. Put on one zero, their energies agreed within 0.13 meV per atom in nine of ten, but about one magnetic run in fifty ended in another state."}, "notes": ["A learned potential took the relaxation's first steps, and DFT finished it. No distortion of lower symmetry was looked for, except any that an order of spins or orbitals brings, so the crystal may be unstable against one.", "The hull is built from a list of measured and predicted phases of these elements, in the same method. Most of those were relaxed by a learned potential and then loosely by DFT, which in a few left the potential's cell as it was.", "In our tests the cohesive energies of 22 transition metals missed by 0.4 eV per atom on average, and a compound carries its elements' errors in proportion.", "The states at the Fermi level are averaged over about 0.1 eV.", "A label such as Sc1 counts that element's sites, in the structure's order.", "The formation energy is relative to hcp Sc (ferromagnetic in r²SCAN, unlike the real metal; the moments lower that metal by about 40 meV per Sc atom), ferromagnetic fcc Ni and fcc Cu.", "Our list of phases has no other structure of this formula, so none was compared."], "structure": {"cell": {"a": 3.205, "c": 12.924}, "sites": [["Sc", "2g", 0, 0, 0.1194], ["Sc", "2g", 0, 0, 0.3735], ["Ni", "1c", 0.5, 0.5, 0], ["Cu", "1d", 0.5, 0.5, 0.5], ["Cu", "2h", 0.5, 0.5, 0.247]], "relaxed_in": "r²SCAN", "before_relaxation": {"source": "a calculated one from the Alexandria database", "space_group": "P4/mmm", "cell": {"a": 3.225, "c": 13.012}, "sites": [["Sc", "2g", 0, 0, 0.1196], ["Sc", "2g", 0, 0, 0.3731], ["Ni", "1c", 0.5, 0.5, 0], ["Cu", "1d", 0.5, 0.5, 0.5], ["Cu", "2h", 0.5, 0.5, 0.2474]]}}, "values": {"formation_energy_eV_per_atom": -0.317, "energy_above_hull_meV_per_atom": 2, "cohesive_energy_eV_per_atom": 4.37, "band_gap_eV": 0.0, "states_at_fermi_level_per_eV_per_atom": 0.66, "unenhanced_sommerfeld_coefficient_mJ_per_K2_per_mol_of_atoms": 1.55, "density_g_per_cm3": 5.37, "volume_Å3_per_atom": 16.59, "magnetic_order": "none", "dimensions_of_bonding": 3, "is_polar": false, "nearest_neighbours_Å": {"Sc–Ni": 2.74, "Sc–Cu": 2.79}, "neighbours": {"Sc1": "4 Ni at 2.74 Å, 4 Cu at 2.80 Å and 6 Sc (1 at 3.09, 4 at 3.20 and 1 at 3.28 Å)", "Sc2": "8 Cu at 2.79 Å and 6 Sc (4 at 3.20, 1 at 3.27 and 1 at 3.28 Å)", "Ni": "8 Sc at 2.74 Å, 2 Cu at 3.19 Å and 4 Ni at 3.20 Å", "Cu1": "8 Sc at 2.79 Å and 6 Cu (4 at 3.20 and 2 at 3.27 Å)", "Cu2": "8 Sc (4 at 2.79 and 4 at 2.80 Å), 1 Ni at 3.19 Å and 5 Cu (4 at 3.20 and 1 at 3.27 Å)"}, "lowest_mixture_of_other_formulas": [{"formula": "ScCu", "space_group": "Pm-3m", "share_of_atoms": 0.625, "formation_energy_eV_per_atom": -0.27, "structure_is_from": "the Materials Project"}, {"formula": "Sc3Ni2Cu", "space_group": "P4/mmm", "share_of_atoms": 0.375, "formation_energy_eV_per_atom": -0.402, "structure_is_from": "Alexandria"}], "energy_above_that_mixture_meV_per_atom": 2}, "notes_on_the_results": {"notes": ["The relaxed crystal is itself among the listed phases, one from Alexandria.", "No lower state came from starting with parallel or opposed spins."]}, "run_times": {"relaxation_and_ground_state": ["The learned potential PET-OMat, first guess at the structure, which DFT may not use (8 atoms): 10 s on 4 vCPUs (AMD EPYC).", "r²SCAN single point, 9 runs: from 6 s (8 atoms, 256 k-points, light settings) to 25 s (16 atoms, 128 k-points, spin-polarised, light settings) on 4 vCPUs (AMD EPYC), summing to 2.2 min.", "r²SCAN single point (16 atoms, 128 k-points, spin-polarised, light settings): 15 s on 16 vCPUs (AMD EPYC).", "r²SCAN relaxation (8 atoms, 256 k-points, 4 steps): 12 s on 4 vCPUs (AMD EPYC).", "r²SCAN single point with band energies (8 atoms, 324 k-points, bands at 175 k-points): 18 s on 4 vCPUs (AMD EPYC).", "Together these used 16 vCPU-minutes."]}}